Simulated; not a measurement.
{"formula": "CsRbTlF3", "space_group": "P2_1/m", "property": "spin–orbit splittings at the band edges", "method": {"name": "r²SCAN with spin–orbit coupling", "program": "dft", "known_error": "In our tests on 11 semiconductors with no atom heavier than tellurium, r²SCAN's split-off energies were typically 5% under the measured ones (in Carrier and Wei, arXiv:cond-mat/0403409), while its gaps are usually too narrow, and its spin splittings have had only one test against measurement (Sakano et al., arXiv:1205.3005)."}, "notes": ["The bands, and so the gap, were made self-consistent with spin–orbit coupling, with no atom moved.", "The crystal has an inversion, which with time reversal keeps every level twofold, so no band's spins are split.", "Coordinates of k are in the reciprocal axes of the conventional cell.", "The remaining notes are on the crystal's structure and ground state.", "Without spin–orbit coupling, the gap in r²SCAN of a halide of Tl or Pb is typically about 10% too narrow."], "structure": {"cell": {"a": 8.705, "b": 3.907, "c": 9.04, "beta": 105.78}, "sites": [["Cs", "2e", 0.0389, 0.25, 0.2854], ["Rb", "2e", 0.608, 0.25, 0.374], ["Tl", "2e", 0.6738, 0.25, 0.9566], ["F", "2e", 0.1542, 0.25, 0.0035], ["F", "2e", 0.1822, 0.25, 0.6231], ["F", "2e", 0.6488, 0.25, 0.6861]], "relaxed_in": "r²SCAN", "starting_structure": "a calculated one from the Alexandria database"}, "values": {"r²SCAN_gap_without_the_coupling_eV": 3.78, "r²SCAN_gap_with_the_coupling_eV": 3.69, "valence_top_at": "near k = (0.5, 0.32, −0.5)", "conduction_bottom_at": "zone-boundary point k = (0, 0, 0.5)", "valence_spin_splitting_meV": 0, "valence_spin_splitting_coefficient_α_eV_Å": 0, "conduction_spin_splitting_meV": 0, "conduction_spin_splitting_coefficient_α_eV_Å": 0}, "ground_state": {"method": "r²SCAN", "program": "dft", "energy_above_hull_meV_per_atom": 63, "magnetic_order": "none"}, "notes_on_the_results": {"notes": ["Without the coupling, neither edge is a threefold level that lies clear of the other bands, so no split-off energy is given."]}, "run_times": {"this_property": ["r²SCAN+SOC single point with band energies (12 atoms, 36 k-points, with a search for the band edges over many further k-points): 14 s on 16 vCPUs (Intel Xeon)."]}}